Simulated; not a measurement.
{"formula": "Sc4Mg3Ga", "space_group": "P4/mmm", "property": "surface energy and work function", "of": {"face": "(0 0 1)", "terminations": ["Sc, with Ga at 1.58 Å beneath it as cut", "Mg, with Sc at 1.84 Å beneath it as cut"]}, "method": {"name": "r²SCAN on a slab", "program": "dft", "known_error": "In our r²SCAN tests on four faces of Fe and Ni, work functions were 0.25 to 1.0 eV too low, and Fe's mean surface energy matched measurement; other magnets' are untested."}, "notes": ["The slab was started in the crystal's magnetic order, and no other was tried at the face.", "The surface stress is rough: in our test on one face of a metal, it went from 0.8 to 1.9 N/m with the mesh and the thickness.", "The cut breaks 32.9 Sc–Mg (3.11 Å) and 8.2 Mg–Ga (3.48 Å) bonds per nm², for the two new faces together.", "The slab's two sides differ, so its energy and stress are their means, and any pair of numbers is in the order of the terminations.", "The slab is bare and stoichiometric. A learned potential (PET-OMat) chose its cut and starting positions, from which r²SCAN relaxed it, with its middle held. A reconstruction may have been missed, and no other thickness was tried."], "caution": "The crystal's structure or ground state is in some doubt; see the notes after the results.", "structure": {"cell": {"a": 3.488, "c": 14.463}, "sites": [["Sc", "2g", 0, 0, 0.1324], ["Sc", "2g", 0, 0, 0.3905], ["Mg", "1c", 0.5, 0.5, 0], ["Mg", "2h", 0.5, 0.5, 0.2595], ["Ga", "1d", 0.5, 0.5, 0.5]], "relaxed_in": "r²SCAN", "starting_structure": "a calculated one from the Alexandria database", "slab": {"atoms": 16, "thickness_A": 14.5, "surface_cell": {"a": 3.49, "b": 6.98, "gamma": 90.0}}}, "values": {"mean_surface_energy_J_per_m2": 1.11, "work_function_eV": [3.46, 3.42], "mean_tensile_surface_stress_averaged_over_directions_N_per_m": 1.3, "outer_atoms_move_out_from_slab_middle_A": [{"Sc": -0.12}, {"Mg": 0.14}]}, "ground_state": {"method": "r²SCAN", "program": "dft", "energy_above_hull_meV_per_atom": 27, "magnetic_order": "ferromagnetic", "kind_of_order_is_decided_in_this_method": false}, "notes_on_the_results": {"notes": ["Another cut of this face gives 1.08 J/m², as the mean of its two sides.", "The remaining notes are on the crystal's structure and ground state.", "The magnetic order is undecided, since the lowest states are too close to rank with confidence. DFT often gives a metal weak moments that the real one lacks, so this one's may not be real."]}, "run_times": {"this_property": ["The learned potential PET-OMat, first guess at the structure, which DFT may not use (16 atoms): 9 s on 4 vCPUs (Intel Xeon).", "The learned potential PET-OMat, screening and relaxations of candidate slabs, 4 runs: from 24 s (at most 96 atoms, 1 face) to 2.8 min (at most 96 atoms, 11 faces) on 16 vCPUs, summing to 4.9 min.", "r²SCAN relaxation in a fixed cell, 5 runs (spin-polarised, cell with vacuum): from 2.0 min (16 atoms, 66 k-points, 3 steps) to 46 min (64 atoms, 22 k-points, 12 steps) on 16 vCPUs (Intel Xeon), summing to 68 min.", "r²SCAN single point, 9 runs (spin-polarised): from 2.2 min (16 atoms, 640 k-points) to 14 min (32 atoms, 64 k-points, cell with vacuum) on 16 vCPUs (Intel Xeon), summing to 57 min.", "Together these used 35 vCPU-hours.", "These runs were for 5 cuts of its faces together."]}}